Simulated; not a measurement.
{"formula": "Y3Cu2Au4", "space_group": "C2/m", "property": "Bader charges", "method": {"name": "r²SCAN, with Bader's analysis of the density", "program": "our DFT code", "known_error": "In our tests on over 100 crystals, our DFT code's and VASP's mean charges of an element differed by 0.01 e in the median, and by about 0.3 e at most, in perchlorates, where our DFT code's match a calculation with all the electrons."}, "notes": ["Sites are numbered by element in the order of the structure's list, and are given only where an element's atoms differ by 0.05 e or more.", "A Bader charge is not an oxidation state: in a salt it's usually smaller, and in an alloy it also counts how the atoms share the space.", "Our own script averages the atoms' charges, and gives any maximum of the density on a bond between two like atoms of a non-metal or metalloid to those atoms.", "Electrons between the atoms, as in an electride, count as an atom's unless the density has a maximum there.", "The values leave out spin–orbit coupling."], "values": {"mean_charges_e": {"Y": 1.8, "Cu": -0.3, "Au": -1.2}, "charges_of_unlike_sites_e": {"Au1": -1.25, "Au2": -1.14}, "mean_basin_volumes_Å3": {"Y": 15.3, "Cu": 16.7, "Au": 26.3}}, "structure": {"cell": {"a": 10.571, "b": 4.47, "c": 8.6, "beta": 114.53}, "sites": [["Y", "2a", 0, 0, 0], ["Y", "4i", 0.3332, 0, 0.3342], ["Cu", "4i", 0.3906, 0, 0.7178], ["Au", "4i", 0.0605, 0, 0.3845], ["Au", "4i", 0.2857, 0, 0.9337]], "relaxed_in": "r²SCAN", "starting_structure": "a calculated one from the Alexandria database"}, "ground_state": {"method": "r²SCAN", "program": "our DFT code", "energy_above_hull_meV_per_atom": 56, "magnetic_order": "none"}, "run_times": {"this_property": ["Our DFT code, r²SCAN single point with Bader charges (9 atoms, 525 k-points): 25 s on 16 vCPUs (Intel Xeon)."]}}